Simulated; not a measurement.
{"material": "amorphous Ge₁₁Se₈₉", "family": "selector and phase-change alloys", "design": {"base": "Se", "second": "Ge", "second_percent": 11, "third": null, "third_percent": 0, "fourth": null, "fourth_percent": 0}, "nominal_atomic_percent": {"Ge": 11.0, "Se": 89.0}, "method": "One cell of this glass, which learned potentials quenched from the melt and DFT then relaxed. One cell's values scatter about the glass's. The melts were cooled under a load, which was chosen to bring six trial glasses near their measured densities. So fast a quench leaves more disorder than a real glass has, and the composition may really crystallise or unmix. VASP then calculated the cells in r²SCAN+rVV10 at one k-point, without spin. A cell counts as relaxed if no force is over 0.15 eV/Å. A learned potential proposes how the ions follow a strain or a field, and directions in which it slides are pinned. That can leave one cell's modulus a fifth too high. The moduli are Voigt's averages, an upper bound. Neighbours are counted within 0.4 Å of the sum of their covalent radii but not across four-membered rings, and their means are over the atoms. The mean bond length averages each kind of bond's median. The formation energy is from the elements' crystals and molecules, whose runs had their own cutoff and k-meshes, with no correction. The electrons' responses are plain r²SCAN's. The spectrum is of independent electrons on a finer mesh, with the empty bands raised by HSE06's shift. Tauc's line is fitted where α is 100,000 to 400,000 per cm. The index is at 1550 nm, from that spectrum alone. The index leaves out the defects' absorption, below the Tauc gap or under 0.25 eV in r²SCAN. A nearly gapless cell's index can be a fifth from the others'.", "check_against_measurements": {"summary": "Against measurements on chalcogenide films and glasses, this method's mean error, and its root-mean-square error in a change, were: density 3% low and 4% (32 cases, and 1 with no value); Young's modulus 14% low and 20% (32 cases); index 7% high and 11% (18 cases); dielectric constant κ 4% high and 24% (8 cases, and 2 with no value); Tauc gap 22% low and 29% (27 cases). Over amorphous materials of all sorts, they were 1% high and 2% for 50 bond lengths, and 1% high and 13% for 53 coordination numbers. Between like materials the Tauc gap did no better than predicting no change. There were too few cases to judge dielectric constant κ. No formation energy or thermal conductivity was compared.", "properties": {"density": {"bar": "met", "least_change_taken_as_resolved": "10%"}, "Young's modulus": {"bar": "missed, with an error in a change of 20%, against a bar of 13% and 44% for predicting no change", "least_change_taken_as_resolved": "22%"}, "refractive index": {"bar": "missed, with an error in a change of 11%, against a bar of 3.5% and 22% for predicting no change", "least_change_taken_as_resolved": "13%"}, "mean bond length": {"bar": "missed, with an error in a change of 2.7% among films, against a bar of 2% and 22% for predicting no change", "least_change_taken_as_resolved": "4%"}, "mean coordination number": {"bar": "missed, with an error in a change of 13% (15% among films), against a bar of 10% and 69% for predicting no change", "least_change_taken_as_resolved": "17%"}}, "failed": {"Tauc gap, between like materials": "an error in a change of 29%, against a bar of 9% and 24% for predicting no change"}}, "atoms_in_the_cell": {"Ge": 11, "Se": 89}, "density_g_per_cm3": 4.132, "youngs_modulus_gpa": 9.848, "mean_coordination": 2.22, "mean_bond_length_angstrom": 2.366, "formation_energy_ev_per_atom": -0.014, "static_dielectric_constant": 7.273, "refractive_index": 2.489, "tauc_gap_ev": 1.572, "bulk_modulus_gpa": 8.721, "shear_modulus_gpa": 3.753, "electronic_dielectric_constant": 6.086, "hse06_gap_between_levels_at_gamma_ev": 2.043, "failures": [], "structure_from_the_learned_potential": {"cubic_cell_side_angstrom": 14.681, "positions_angstrom": {"Ge": [[3.304, 5.452, 2.473], [6.084, 13.992, 4.64], [2.983, 10.167, 13.73], [12.508, 3.142, 14.009], [6.034, 2.188, 6.802], [3.958, 4.927, 6.144], [10.343, 2.993, 2.072], [3.15, 4.319, 13.748], [9.09, 1.578, 13.797], [1.826, 8.492, 1.203], [8.853, 1.587, 4.786]], "Se": [[1.438, 14.593, 2.103], [9.382, 8.175, 6.065], [0.536, 12.794, 7.681], [8.037, 5.829, 10.935], [13.966, 8.843, 3.822], [5.401, 1.365, 13.936], [11.743, 4.452, 12.211], [7.396, 14.516, 11.134], [10.961, 0.662, 2.238], [12.744, 10.347, 0.207], [13.797, 6.177, 6.897], [11.526, 11.113, 7.037], [4.319, 7.845, 10.275], [12.753, 3.152, 4.876], [11.45, 1.684, 8.267], [14.5, 1.613, 11.685], [7.428, 8.839, 4.911], [0.48, 0.272, 4.173], [6.149, 11.627, 0.198], [0.135, 2.615, 13.802], [2.253, 5.086, 11.664], [10.843, 0.322, 4.596], [10.216, 9.846, 9.823], [3.323, 1.372, 2.244], [12.213, 4.317, 1.395], [3.906, 7.295, 6.492], [13.202, 5.486, 4.753], [5.33, 4.382, 1.808], [9.388, 3.805, 4.084], [10.794, 5.102, 8.425], [0.045, 7.841, 10.173], [0.814, 14.198, 12.066], [5.281, 12.981, 8.551], [4.585, 12.574, 3.45], [8.6, 3.394, 0.494], [2.504, 11.624, 6.895], [14.445, 7.548, 1.908], [6.339, 11.285, 2.498], [7.558, 8.067, 11.395], [5.246, 5.325, 14.295], [12.617, 7.924, 11.383], [10.813, 9.86, 5.221], [5.298, 2.967, 8.911], [6.075, 4.129, 5.428], [6.968, 6.98, 3.566], [1.963, 8.043, 13.553], [4.584, 0.422, 6.112], [2.317, 4.574, 4.467], [4.679, 14.623, 1.001], [1.504, 0.178, 8.341], [2.267, 10.668, 4.802], [12.764, 6.46, 13.11], [3.706, 7.787, 2.45], [9.562, 10.327, 1.925], [11.895, 7.181, 7.799], [14.382, 13.246, 13.859], [9.56, 9.145, 11.994], [2.526, 11.441, 11.766], [6.026, 11.469, 6.947], [4.37, 12.9, 11.87], [5.291, 9.658, 13.945], [4.493, 5.646, 11.1], [7.689, 12.61, 5.756], [5.438, 7.702, 8.214], [9.685, 12.105, 9.738], [8.812, 6.849, 2.104], [11.428, 1.034, 13.882], [0.279, 1.746, 7.082], [2.034, 10.866, 1.133], [8.515, 8.597, 0.608], [8.281, 1.546, 7.078], [8.544, 5.567, 8.613], [8.293, 2.041, 11.602], [13.422, 11.24, 12.898], [13.709, 10.027, 7.196], [11.912, 13.0, 9.94], [13.496, 2.785, 8.575], [10.698, 11.64, 0.442], [8.827, 13.233, 12.481], [14.175, 2.264, 3.249], [14.628, 10.019, 9.381], [5.999, 11.874, 10.551], [3.224, 3.545, 7.979], [1.152, 8.587, 5.199], [8.217, 14.188, 14.581], [3.459, 2.085, 12.921], [1.653, 4.804, 0.869], [11.161, 0.491, 10.245], [7.197, 0.855, 3.234]]}}, "structure_relaxed_by_dft": {"cubic_cell_side_angstrom": 14.652, "positions_angstrom": {"Ge": [[3.386, 5.681, 2.284], [6.118, 14.127, 4.552], [3.104, 10.478, 13.537], [12.513, 3.281, 14.039], [5.878, 2.316, 6.767], [3.895, 5.103, 5.936], [10.453, 3.04, 2.208], [3.26, 4.561, 13.52], [9.362, 1.681, 13.812], [1.938, 8.658, 0.938], [8.802, 1.731, 4.882]], "Se": [[1.575, 0.182, 1.801], [9.565, 7.636, 6.452], [0.744, 12.493, 8.092], [8.046, 5.494, 11.406], [14.067, 9.427, 3.284], [5.522, 1.58, 13.582], [11.268, 4.399, 12.357], [7.839, 14.581, 11.019], [11.002, 0.7, 2.428], [12.723, 10.646, 0.052], [13.768, 5.373, 7.767], [12.43, 10.083, 6.673], [3.891, 8.263, 9.821], [12.869, 3.066, 4.864], [11.17, 0.586, 8.507], [14.318, 1.916, 11.458], [7.888, 8.755, 5.212], [0.795, 0.219, 3.969], [6.364, 11.724, 0.305], [0.161, 3.02, 13.484], [2.284, 5.303, 11.446], [10.719, 0.363, 4.784], [9.147, 9.225, 9.372], [3.461, 1.648, 1.968], [12.306, 4.402, 1.485], [3.869, 7.489, 6.108], [13.627, 5.275, 5.437], [5.4, 4.584, 1.626], [9.496, 3.925, 4.194], [10.281, 4.356, 8.639], [13.945, 7.558, 11.273], [0.801, 14.503, 11.867], [5.427, 13.13, 8.495], [4.559, 12.778, 3.343], [8.705, 3.413, 0.611], [2.593, 11.375, 7.118], [14.501, 7.773, 1.679], [6.047, 11.143, 2.565], [7.066, 7.585, 11.719], [5.353, 5.551, 14.115], [11.599, 7.945, 11.713], [11.502, 8.411, 5.335], [4.899, 3.057, 8.797], [6.046, 4.275, 5.412], [7.111, 7.154, 3.694], [2.231, 8.305, 13.251], [4.532, 0.501, 6.007], [2.341, 4.715, 4.179], [4.927, 0.24, 0.841], [1.456, 0.083, 8.27], [2.297, 10.76, 4.9], [11.379, 6.522, 13.499], [3.786, 8.011, 2.286], [9.79, 10.568, 2.246], [11.776, 6.265, 8.569], [14.517, 13.539, 13.722], [8.76, 9.207, 11.755], [2.665, 11.78, 11.6], [6.128, 11.604, 6.867], [4.571, 13.168, 11.767], [5.412, 9.954, 13.774], [4.364, 6.089, 10.679], [7.756, 12.773, 5.653], [5.236, 8.087, 7.938], [9.368, 11.432, 8.752], [8.807, 7.04, 2.056], [11.648, 1.067, 14.128], [14.613, 1.304, 6.926], [2.055, 11.049, 0.962], [8.465, 9.037, 0.927], [8.136, 1.72, 7.166], [8.236, 5.332, 9.004], [9.031, 1.989, 11.475], [13.212, 11.726, 12.757], [14.361, 9.172, 7.789], [11.687, 11.82, 9.247], [12.921, 2.088, 8.396], [10.751, 11.919, 0.677], [8.914, 13.223, 12.587], [14.316, 2.269, 3.261], [14.36, 9.534, 10.134], [6.162, 12.03, 10.509], [2.953, 3.717, 7.668], [0.97, 8.777, 4.928], [8.245, 14.364, 14.536], [3.502, 2.291, 12.748], [1.738, 5.086, 0.662], [11.608, 13.841, 10.372], [7.189, 1.128, 3.234]]}}, "run_times": ["melt and quench on a learned NEP in LAMMPS, and an anneal on PET-MAD-S 1.6, 6 runs (100 atoms): 1,148 to 1,485 s each on 4 vCPUs (AMD EPYC).", "r²SCAN+rVV10 relaxation in VASP, 6 runs (100 atoms): 592 to 1,341 s each on 16 vCPUs (AMD EPYC).", "r²SCAN response to a field in VASP, with no result, 2 runs: 82 to 373 s each on 16 vCPUs (AMD EPYC, Intel Xeon).", "r²SCAN+rVV10 elastic constants in VASP, 6 runs (100 atoms): 855 to 1,329 s each on 16 vCPUs (AMD EPYC, Intel Xeon).", "HSE06 levels in VASP, 4 runs (100 atoms): 203 to 1,436 s each on 16 vCPUs (AMD EPYC, Intel Xeon).", "r²SCAN optical spectrum in VASP, 4 runs (100 atoms): 618 to 1,556 s each on 16 vCPUs (AMD EPYC, Intel Xeon).", "r²SCAN response to a field in VASP, 2 runs (100 atoms): 1,464 to 2,123 s each on 16 vCPUs (AMD EPYC).", "r²SCAN+rVV10 force constants in VASP, 2 runs (100 atoms): 403 to 810 s each on 16 vCPUs (AMD EPYC)."]}